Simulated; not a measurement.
{"formula": "TiCrAl6", "space_group": "P4/mmm", "property": "relaxed structure and formation energy", "method": {"name": "r²SCAN", "program": "dft", "known_error": "On magnetic metals in our tests, it missed measured formation enthalpies by 0.08 eV per atom and volumes by 2% on average. Its competing phases and elements may have used any of our builds. Put on one zero, their energies agreed within 0.13 meV per atom in nine of ten, but about one magnetic run in fifty ended in another state."}, "notes": ["A learned potential took the relaxation's first steps, and DFT finished it. No distortion of lower symmetry was looked for, except any that an order of spins or orbitals brings, so the crystal may be unstable against one.", "The hull is built from a list of measured and predicted phases of these elements, in the same method. Most of those were relaxed by a learned potential and then loosely by DFT, which in a few left the potential's cell as it was.", "In our tests the cohesive energies of 22 transition metals missed by 0.4 eV per atom on average, and a compound carries its elements' errors in proportion.", "The states at the Fermi level are averaged over about 0.1 eV.", "A label such as Al1 counts that element's sites, in the structure's order.", "The formation energy is relative to ω-Ti (lower in r²SCAN than its usual form), antiferromagnetic bcc Cr and fcc Al.", "Our list of phases has no other structure of this formula, so none was compared.", "r²SCAN puts the magnetic metals Cr, Fe and Co too low in energy beside many of their compounds, so one that has been made can seem unstable, most of all where that element is among its competing phases. In our tests, the formation energies of CoSb, Co₂P, Zr₂Co, HfCo₂, FeGe, FeSi and Cr₃Si lay about 0.1 to 0.2 eV per atom above measured ones, but those of Pt's alloys with Cr or Fe (CrPt₃, FePt, FePt₃ and Fe₃Pt) lay about as far below.", "r²SCAN can give a metal moments that are too large, or that the real one lacks, and can choose the wrong order."], "structure": {"cell": {"a": 3.821, "c": 8.29}, "sites": [["Ti", "1a", 0, 0, 0], ["Cr", "1d", 0.5, 0.5, 0.5], ["Al", "1b", 0, 0, 0.5], ["Al", "1c", 0.5, 0.5, 0], ["Al", "4i", 0, 0.5, 0.2553]], "relaxed_in": "r²SCAN", "before_relaxation": {"source": "a guess, made by putting other elements into another crystal's structure, and relaxing or resizing it with learned potentials", "space_group": "P4/mmm", "cell": {"a": 3.818, "c": 8.285}, "sites": [["Ti", "1a", 0, 0, 0], ["Cr", "1d", 0.5, 0.5, 0.5], ["Al", "1b", 0, 0, 0.5], ["Al", "1c", 0.5, 0.5, 0], ["Al", "4i", 0, 0.5, 0.2548]]}}, "values": {"formation_energy_eV_per_atom": -0.311, "energy_above_hull_meV_per_atom": 9, "cohesive_energy_eV_per_atom": 4.03, "band_gap_eV": 0.0, "states_at_fermi_level_per_eV_per_atom": 0.35, "unenhanced_sommerfeld_coefficient_mJ_per_K2_per_mol_of_atoms": 0.83, "density_g_per_cm3": 3.59, "volume_Å3_per_atom": 15.13, "magnetic_order": "antiferromagnetic", "kind_of_order_is_decided_in_this_method": true, "net_moment_μB_per_formula_unit": 0.0, "dimensions_of_bonding": 3, "is_polar": false, "nearest_neighbours_Å": {"Al–Al": 2.7, "Cr–Al": 2.7, "Ti–Al": 2.7}, "neighbours": {"Ti": "12 Al (4 at 2.70 and 8 at 2.85 Å) [cuboctahedron]", "Cr": "12 Al (4 at 2.70 and 8 at 2.79 Å) [cuboctahedron]", "Al1": "4 Cr at 2.70 Å and 8 Al at 2.79 Å [cuboctahedron]", "Al2": "4 Ti at 2.70 Å and 8 Al at 2.85 Å [cuboctahedron]", "Al3": "8 Al (4 at 2.70, 2 at 2.79 and 2 at 2.85 Å), 2 Cr at 2.79 Å and 2 Ti at 2.85 Å [cuboctahedron]"}, "shortest_distances_of_other_pairs_Å": {"Ti–Ti": 3.82, "Cr–Cr": 3.82}, "lowest_mixture_of_other_formulas": [{"formula": "CrAl3", "space_group": "I4/mmm", "share_of_atoms": 0.5, "formation_energy_eV_per_atom": -0.201, "structure_is_from": "the Materials Project"}, {"formula": "TiAl3", "space_group": "I4/mmm", "share_of_atoms": 0.5, "formation_energy_eV_per_atom": -0.44}], "energy_above_that_mixture_meV_per_atom": 9}, "notes_on_the_results": {"notes": ["The relaxed crystal is itself among the listed phases, one built by analogy with a form of TiMoAl₆."]}, "run_times": {"relaxation_and_ground_state": ["The learned potential PET-OMat, first guess at the structure, which DFT may not use (8 atoms): 8 s on 4 vCPUs (AMD EPYC).", "r²SCAN single point, 10 runs: from 7 s (8 atoms, 294 k-points, light settings) to 18 s (16 atoms, 196 k-points, spin-polarised, light settings) on 4 vCPUs (AMD EPYC), summing to 1.8 min.", "r²SCAN single point, 7 runs (spin-polarised): from 7 s (16 atoms, 150 k-points, light settings) to 52 s (32 atoms, 256 k-points) on 16 vCPUs (AMD EPYC), summing to 2.1 min.", "r²SCAN relaxation, 6 runs (spin-polarised): from 8 s (8 atoms, 294 k-points, 5 steps) to 69 s (32 atoms, 256 k-points, 4 steps) on 16 vCPUs (AMD EPYC), summing to 2.6 min.", "r²SCAN single point with band energies (16 atoms, 512 k-points, bands at 111 k-points, spin-polarised): 21 s on 16 vCPUs (AMD EPYC).", "Together these used 89 vCPU-minutes."]}}